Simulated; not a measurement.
{"property": "adsorption energy", "adsorbate": "SiMe2Cl2", "adsorbate_name": "dichlorodimethylsilane", "adsorbate_formula": "C2H6Cl2Si", "surface": "bare RuAl(110)", "series": ["Adsorption of the methylchlorosilanes on bare RuAl(110), changing the number of Cl", "Adsorption of SiMe2Cl2 on bare silicides and aluminides, changing the compound"], "definition": "The energy of the slab with one adsorbate, less those of the relaxed clean slab and the free adsorbate, so that a negative one means binding. It has no zero-point, thermal or spin–orbit term.", "method": "Plane-wave PAW DFT, with a dipole correction and Gaussian smearing of 0.2 eV, extrapolated to none. r²SCAN+rVV10 relaxed the slabs at a cutoff of 570 eV with a shifted 2×2 mesh, and their energies are single points with a Γ-centred 3×3 mesh. rev-vdW-DF2 and vdW-DF2 each relaxed the lowest structure and its references again, with no search of its own (so a looser form may be lower in it) and with the slab scaled to its own lattice, at 510 eV (570 for vdW-DF2). The free adsorbate is in a box, at Γ with 0.01 eV of smearing, relaxed from a conformer that the learned potential OrbMol chose. The DFT code's cutoffs are the middle of a smooth edge, and its single points have its search for lower electronic states. The slab's runs have no spin, though r²SCAN+rVV10 would lower the clean one's free energy at this smearing by 0.04 eV by making it magnetic, which is probably an artefact.", "slab": "The slab was cut from the bulk crystal, with 4 atomic layers. The lowest 2 are held at the bulk's places. Its cell has 32 Ru and 32 Al, and one adsorbate on one side, which is 1.00 per nm².", "search": "The learned potential PET-MAD with D3 and another learned potential proposed poses from 240 starts and 48 further moves. DFT took a few steps in 13 trials, and went on to relax 7. The search was for the whole molecule, and didn't look for its reactions, whose products may lie much lower. Starts were put in contact, so a barrier may lie between the gas and a structure here.", "known_errors": "Against 16 measured energies of NH₃ and small organic molecules on Cu, Ag, Au and Pt, r²SCAN+rVV10 failed our check. It missed them by 0.22 eV on average (31% of their mean), always binding too strongly, and changes between like cases by 0.22 eV (42%). The other methods' errors in the energies were 11% in rev-vdW-DF2, 34% in vdW-DF2 and 55% in RPBE (4 cases). None of those adsorbates had Cl or Si. Against the RPA on its own structures, on Cu, Ru, Mo and TiN, r²SCAN+rVV10 bound molecules more strongly by 0.42 eV on average (44%, in 38 cases), and atoms and radicals by 0.45 eV (12%, in 17). rev-vdW-DF2 did so by 21% and 13%. In 70 random cases, two searches that were at least as thorough as this one differed by over 0.05 eV in five (by up to 1.2 eV, or about 50%), and in a sixth only one of them found a minimum with the molecule whole. So a lower structure is missed in a few per cent or more. In 25 cases, 1.3 to 2 times the area moved the energy by 0.02 eV on average (1%), and 0.19 at most. On ten metallic faces two more held layers moved CO's and O's energies by 0.06 eV on average (2%), and by 0.13 at most.", "adsorption_energy_eV": {"r²SCAN+rVV10": -0.97, "rev-vdW-DF2": -0.84, "vdW-DF2": -0.51}, "agreement": "The 3 functionals agree on the sign. They span 0.46 eV, or 47% of r²SCAN+rVV10's value.", "lower_product_from_another_start": {"about": "So in r²SCAN+rVV10 the whole adsorbate is at best metastable. The barrier to this wasn't calculated and may be high, and other products may lie lower.", "binding": "It is split into C2H6Si (bonded to the surface's Ru) and 2 × Cl (bonded to the surface's Al and Ru). Within the adsorbate 2 Si–Cl bonds opened.", "energy_from_the_same_zero_eV": {"r²SCAN+rVV10": -2.71, "rev-vdW-DF2": -2.48, "vdW-DF2": -1.3}}, "log10_of_the_desorption_rate_per_s": {"about": "Only an estimate, which takes the binding energy for the barrier. Its prefactor of 1e16 per second is assumed, and could be off by two or three powers of ten. Each 0.1 eV of error in the energy is about another, and r²SCAN+rVV10 mostly binds too strongly, so the true rate is probably higher, and may lie outside the range. A reaction may come first.", "150 °C": {"r²SCAN+rVV10": 4, "range_over_the_functionals": [4, 10]}, "300 °C": {"r²SCAN+rVV10": 7, "range_over_the_functionals": [7, 12]}}, "in_r²SCAN+rVV10": {"geometry": {"about": "A bond here is a distance within 0.4 Å of the sum of two covalent radii, or 0.3 Å with H.", "binding": "2 of its Cl are each bonded to 1 Ru of the surface.", "bonds_to_the_surface": {"adsorbate Cl (which had bonds to 1 Si) to surface Ru": {"ang": [2.61, 2.61], "bond_index_ICOBI": [0.16, 0.16]}}, "height_of_its_lowest_Cl_over_the_outermost_Al_and_Ru_ang": 2.7, "its_most_changed_bonds_free_and_adsorbed_ang": {"Si–Cl": [[2.058, 2.083], [2.059, 2.082]]}, "largest_move_in_the_slab_but_for_H_ang": {"Ru": 0.1}, "shortest_distance_to_its_periodic_images_ang": 6.65}, "parts_of_the_energy_eV": {"straining_the_slab": 0.07, "straining_the_adsorbate": 0.02, "joining_the_two_in_those_shapes": -1.07}, "rVV10's_term_within_the_whole_eV": -0.45, "bader_charges_e": {"net_on_the_adsorbate's_atoms": -0.02, "at_its_closest_bonds_before_and_after": {"adsorbate Cl (which had bonds to 1 Si)": [-0.79, -0.78], "surface Ru": [-1.84, -1.71]}}, "dipole_of_the_free_adsorbate_debye": 2.35, "work_function_clean_and_covered_eV": [4.82, 3.4], "d_band_centre_of_the_clean_site_from_the_fermi_level_eV": {"Ru": -0.92}, "other_relaxed_structures": [{"binding": "2 of its Cl are each bonded to 1 Ru of the surface.", "closest_bonds": ["adsorbate Cl (which had bonds to 1 Si) to surface Ru, 2.60 Å", "adsorbate Cl (which had bonds to 1 Si) to surface Ru, 2.61 Å"], "energy_from_the_same_zero_eV": -0.95}, {"binding": "Its H is near enough to the surface's Ru for a long or partial bond.", "closest_bonds": ["adsorbate H (which had bonds to 1 C) to surface Ru, 2.20 Å"], "energy_from_the_same_zero_eV": -0.61}], "structure": {"about": "In Å, from the slab's nearest atom, with z along the outward normal.", "cell_ang": [[11.907, 0.0, 0.0], [-5.954, 8.42, 0.0], [0.0, 0.0, 27.0]], "adsorbate": ["Si 1.52 -0.64 3.62", "C 1.52 -2.48 3.64", "H 2.41 -2.84 4.16", "H 0.63 -2.85 4.16", "H 1.52 -2.91 2.63", "C 1.52 0.16 5.28", "H 0.63 -0.14 5.84", "H 1.51 1.25 5.18", "H 2.40 -0.13 5.85", "Cl -0.16 0.06 2.60", "Cl 3.19 0.07 2.60"], "nearest_atoms_of_the_slab": ["Ru 0.00 0.00 0.00", "Ru 3.04 0.00 0.00", "Al 1.52 -2.09 -0.14", "Ru 3.00 -4.20 -0.10", "Ru 0.03 -4.20 -0.10", "Al 4.50 2.12 -0.11", "Al -1.47 2.12 -0.11", "Al -1.47 -2.11 -0.11", "Al 4.51 -2.12 -0.11", "Al 1.52 2.10 -0.12"]}}, "as_the_other_functionals_relaxed_it": {"rev-vdW-DF2": {"lattice_longer_by_percent": 0.5, "bond_from_its_Cl_to_Ru_ang": 2.62}, "vdW-DF2": {"lattice_longer_by_percent": 2.7, "binding": "Its Cl is near enough to the surface's Ru for a long or partial bond.", "distance_from_its_Cl_to_Ru_ang": 3.09}}, "orbital_levels_from_the_vacuum_eV": {"about": "An empty level within 1.2 eV of the vacuum is left out.", "r²SCAN+rVV10": {"free_adsorbate": {"highest_filled": -7.6}}}, "runs_below": "They are those on the slab with its adsorbate, and any that ran out of memory. The references' had like inputs, and are left out with their warnings. The first steps were stopped after six on purpose, which the DFT code can call a failure.", "run_times": ["relaxations with a learned potential, and not DFT (75 atoms): 39 s on one shared H100.", "search for poses with the learned potential PET-MAD-S 1.6.0 and D3 (75 atoms): 471 s on 16 vCPUs (Intel Xeon).", "r²SCAN+rVV10 first steps from several poses in the DFT code, 4 runs (75 atoms): 395 to 1,466 s each on 8 vCPUs (AMD EPYC, Intel Xeon).", "r²SCAN+rVV10 relaxation, 5 runs (75 atoms): 43 to 242 s each on 8 vCPUs (AMD EPYC, Intel Xeon).", "r²SCAN+rVV10 single point, 4 runs (75 atoms): 293 to 785 s each on 8 vCPUs (AMD EPYC, Intel Xeon).", "rev-vdW-DF2 relaxation, 2 runs (75 atoms): 98 to 286 s each on 8 vCPUs (AMD EPYC, Intel Xeon).", "rev-vdW-DF2 single point, 2 runs (75 atoms): 65 to 82 s each on 8 vCPUs (AMD EPYC, Intel Xeon).", "vdW-DF2 relaxation, 2 runs (75 atoms): 115 to 603 s each on 8 vCPUs (AMD EPYC, Intel Xeon).", "vdW-DF2 single point, 2 runs (75 atoms): 91 to 109 s each on 8 vCPUs (AMD EPYC, Intel Xeon)."]}